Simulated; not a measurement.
{"material": "amorphous La₃₇Sc₂₄Ti₂₃Zr₁₆ oxide", "nominal_atomic_percent": {"La": 13.73, "O": 62.89, "Sc": 8.91, "Ti": 8.53, "Zr": 5.94}, "how_its_cells_were_made": "The learned potential PET-MAD-S 1.6 cooled 6 melts of about 99 atoms (starting temperature 3500 to 4300 K) at 77 to 95 K/ps, with its pressure corrected to DFT's, to 45% of their starting temperature, and then to 300 K in a few ps. VASP, in r²SCAN+rVV10 without spin, then relaxed each glass's atoms and volume at 0 K. Springs kept the hot anions from pairing. So fast a quench leaves more disorder than a real glass has, and the composition may really crystallise or unmix.", "cell": "Number 5 of 6. One cell's values scatter about the glass's.", "atoms_in_the_cell": {"La": 15, "O": 64, "Sc": 9, "Ti": 9, "Zr": 5}, "structure": {"method": "A learned potential's quench, last relaxed in r²SCAN+rVV10 by our DFT code.", "cubic_cell_side_angstrom": 11.215, "positions_angstrom": {"La": [[5.29, 2.39, 4.47], [1.12, 10.99, 10.25], [3.21, 10.27, 2.47], [6.69, 2.59, 7.75], [0.32, 5.5, 3.46], [1.56, 3.2, 7.52], [3.86, 6.16, 2.42], [3.39, 5.52, 9.79], [9.21, 7.29, 6.7], [4.66, 0.04, 10.19], [10.74, 10.36, 2.79], [2.05, 8.27, 5.31], [9.42, 2.66, 4.16], [0.3, 2.7, 0.78], [10.22, 11.21, 6.94]], "O": [[5.84, 10.16, 4.53], [2.55, 0.99, 0.46], [1.01, 10.38, 7.89], [8.33, 9.86, 6.32], [7.84, 6.13, 10.61], [6.81, 0.92, 5.7], [4.1, 1.0, 6.16], [5.58, 9.3, 9.49], [9.35, 5.93, 4.6], [8.36, 9.39, 3.37], [10.78, 4.35, 7.99], [9.99, 3.94, 10.48], [5.22, 6.74, 8.69], [1.26, 9.43, 1.17], [1.42, 10.16, 4.02], [10.49, 7.82, 3.17], [11.2, 8.43, 6.61], [7.47, 0.15, 0.18], [2.41, 7.37, 7.78], [10.45, 6.99, 8.72], [6.09, 4.36, 9.38], [7.89, 8.69, 0.41], [1.96, 3.47, 2.36], [10.4, 6.59, 0.29], [7.43, 3.59, 4.32], [2.87, 9.43, 9.46], [8.97, 10.5, 9.05], [4.27, 7.29, 6.14], [6.07, 8.18, 2.27], [2.78, 1.12, 8.59], [2.33, 6.01, 4.58], [7.59, 3.43, 0.89], [11.02, 8.96, 10.3], [5.22, 10.99, 1.39], [1.31, 1.18, 6.07], [5.26, 5.79, 4.23], [3.49, 9.87, 6.62], [5.35, 3.0, 2.26], [7.66, 5.42, 7.32], [9.05, 2.34, 7.05], [3.09, 3.43, 5.11], [7.88, 7.8, 8.63], [5.84, 9.12, 6.88], [7.46, 0.64, 2.94], [9.53, 0.32, 4.7], [10.32, 0.59, 0.29], [0.29, 3.53, 4.86], [1.66, 6.67, 1.73], [8.08, 6.32, 2.11], [10.2, 4.04, 2.13], [5.23, 2.15, 11.08], [5.59, 4.08, 6.2], [7.39, 7.37, 4.91], [3.78, 4.32, 0.54], [5.41, 6.2, 0.49], [1.5, 6.94, 10.23], [6.0, 0.3, 8.08], [8.27, 2.1, 9.56], [0.17, 1.46, 2.91], [3.74, 8.3, 3.58], [1.52, 4.08, 9.92], [3.36, 1.34, 3.2], [3.22, 4.68, 7.66], [10.99, 1.62, 8.88]], "Sc": [[5.48, 8.11, 4.74], [5.86, 4.13, 0.14], [6.69, 1.68, 1.38], [7.03, 5.25, 5.21], [11.21, 5.37, 9.75], [8.96, 4.88, 0.77], [9.23, 7.87, 10.23], [7.15, 9.69, 8.31], [6.95, 10.03, 1.83]], "Ti": [[0.75, 7.69, 0.54], [5.39, 10.92, 6.29], [6.88, 7.22, 0.96], [6.88, 6.03, 8.87], [7.82, 10.74, 4.69], [8.74, 7.37, 3.5], [9.79, 2.93, 8.65], [8.87, 0.55, 10.37], [2.49, 0.19, 7.09]], "Zr": [[3.86, 5.25, 5.84], [0.87, 8.3, 8.52], [1.68, 2.21, 4.13], [3.59, 2.48, 1.39], [4.23, 8.45, 8.09]]}}, "density": {"method": "The volume that VASP's r²SCAN+rVV10 gave after the learned potential's quench.", "known_error": "It was 4% from the measured density (root mean square) in 45 oxide glasses and dense films.", "g_per_cm3": 5.18}, "thermal_conductivity": {"method": "Calculated by the harmonic theory of Allen and Feldman, in r²SCAN+rVV10 without spin, by our plane-wave PAW DFT code. That relaxed the cell's atoms again at its volume, to 0.003 eV/Å, and found its force constants by perturbation theory, at 500 eV and Γ. They were interpolated to 4×4×4 wavevectors, with the long-ranged forces of the Born charges. A mode's diffusivity sums its couplings to the others by the heat flux, and we gave that sum's delta function a Gaussian's standard deviation of 1 meV, which is four spacings of the lower half of the modes. The modes have Bose–Einstein statistics, and the structure is frozen at every temperature. Anharmonicity, the long free paths of sound waves, any electrons' heat and a film's interfaces are left out.", "known_error": "It usually reads low, and it failed its check on films. For about 55 bulk oxide glasses at room temperature, it gave a median 0.8 of the measured value, and 0.65 to 1.1 for eight in ten. About a quarter of those were measured as diffusivities, which we multiplied by our own heat capacities. For 19 oxide and nitride films the median was 0.8 too, but that range was 0.5 to 1.6, and it predicted the changes between one laboratory's films no better than assuming none. In–Zn and In–Ga–Zn oxides read 0.45 to 0.75, and no oxide of Hf or Zr could be checked. Other temperatures are nearly unchecked, and the cold values can be much lower still, as Si₃N₄'s was at 100 K.", "cautions": ["Some of these results are doubtful; see the notes after them."], "at_300_k_w_per_m_k": 0.846, "along_x_y_and_z_at_300_k_w_per_m_k": [0.904, 0.86, 0.774], "by_temperature_w_per_m_k": {"100 K": 0.401, "150 K": 0.571, "200 K": 0.696, "250 K": 0.784, "300 K": 0.846, "400 K": 0.921, "500 K": 0.962, "600 K": 0.986}, "notes_on_the_results": {"cautions": ["In this cell, some interpolated modes away from Γ are imaginary, and are left out."]}}, "dielectric_response": {"method": "Perturbation theory in r²SCAN+rVV10 by our DFT code, on a shifted 2×2×2 mesh, with the ions' part from the harmonic modes at Γ. One soft mode can dominate that part in a cell.", "known_error": "These weren't themselves checked against measurements. In 356 oxide cells both constants were a median 2% above those of a method in VASP, whose static constant erred by about 25% against measured oxides. That one was 1.6 to 1.8 times too high for five of nine films with much La or Zr, and only 0.4 to 0.6 of the four highest measured constants, those of Nb₂O₅, SrTa₂O₆, LaLuO₃ and a bismuth borate.", "electronic_dielectric_constant": 4.46, "static_dielectric_constant": 22.1, "mean_born_charges_e": {"La": 4.22, "O": -2.53, "Sc": 3.77, "Ti": 4.41, "Zr": 5.03}}, "run_times": ["r²SCAN+rVV10 relaxation, perturbation theory with a field and Allen–Feldman sums in our DFT code (102 atoms): 759 s on 16 vCPUs (AMD EPYC)."]}